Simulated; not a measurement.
{"formula": "CsInCl3", "space_group": "I4/m", "property": "a calculation that gave no result", "of": "relaxed structure and ground state", "method": {"name": "r²SCAN", "program": "ABINIT 10.8.3", "in_general": "The crystal is relaxed with density functional theory in ABINIT, a plane-wave PAW code, using r²SCAN, a meta-GGA functional, with spin. DFT starts from a learned potential's guess (PET-MAD or PET-OMat) where that lies near the starting structure, and from the starting structure too where the guess goes far. A few collinear magnetic orders are tried wherever a moment survives, and the relaxation keeps the starting symmetry unless such an order lowers it. All this is at 0 K, for perfectly ordered crystals, without zero-point energy, spin–orbit coupling, a Hubbard U or long-range dispersion forces. ABINIT's PAW files are the JTH set, which was made with PBE."}, "notes": ["Its times may leave out other runs that it had begun."], "structure": {"relaxed_in": null, "starting_structure": "a calculated one from the Open Quantum Materials Database", "before_relaxation": {"space_group": "I4/m", "cell": {"a": 17.144, "c": 11.125}, "sites": [["Cs", "4d", 0, 0.5, 0.25], ["Cs", "16i", 0.1081, 0.2121, 0.2206], ["In", "2a", 0, 0, 0], ["In", "2b", 0, 0, 0.5], ["In", "8h", 0.0928, 0.6943, 0], ["In", "8h", 0.244, 0.4163, 0], ["Cl", "4e", 0, 0, 0.2711], ["Cl", "8h", 0.0482, 0.8363, 0], ["Cl", "8h", 0.0486, 0.351, 0], ["Cl", "8h", 0.1374, 0.5544, 0], ["Cl", "8h", 0.2351, 0.7421, 0], ["Cl", "8h", 0.3642, 0.5626, 0], ["Cl", "16i", 0.0942, 0.6995, 0.2325]]}}, "notes_on_the_results": {"notes": ["Our own script stopped ABINIT's run of band energies, because its log had been silent for 30 minutes. But ABINIT logs only the first k-point of such a run, so it was probably still working. That is listed as an error, though the stop was ours."]}, "run_times": {"this_calculation": ["The learned potential PET-MAD, first guess at the structure, which DFT may not use (50 atoms): 18 s on 4 vCPUs (AMD EPYC).", "ABINIT, r²SCAN single point (50 atoms, 4 k-points, spin-polarised, light settings): 37 min on 16 vCPUs (Intel Xeon).", "The learned potential PET-OMat, finite-difference Hessian to precondition DFT's relaxation, 2 runs (50 atoms): 11 to 14 s each on 4 vCPUs (Intel Xeon).", "ABINIT, r²SCAN relaxation, 2 runs (50 atoms): 2.3 h (3×3×3 k-mesh, 3 steps) and 5.5 h (4 k-points, 10 steps) on 16 vCPUs (AMD EPYC).", "ABINIT, r²SCAN single point with band energies, unfinished, 2 runs (50 atoms): 61 min (2×2×2 k-mesh) and 71 min (3×3×3 k-mesh) on 16 vCPUs (AMD EPYC).", "Together these used 170 vCPU-hours."]}}